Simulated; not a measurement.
{"formula": "Tb5NiPb3", "space_group": "P6_3/mcm", "property": "Bader charges", "method": {"name": "r²SCAN, with Bader's analysis of the density", "program": "our DFT code", "known_error": "In our tests on ten compounds of lanthanides with 4f in the core, our DFT code's charge on the lanthanide was 0.03 to 0.08 e higher than VASP's, and no other element's differed by more."}, "notes": ["Sites are numbered by element in the order of the structure's list, and are given only where an element's atoms differ by 0.05 e or more.", "A Bader charge is not an oxidation state: in a salt it's usually smaller, and in an alloy it also counts how the atoms share the space.", "Our own script averages the atoms' charges, and gives any maximum of the density on a bond between two like atoms of a non-metal or metalloid to those atoms.", "Electrons between the atoms, as in an electride, count as an atom's unless the density has a maximum there.", "The values leave out spin–orbit coupling.", "The remaining notes are on the crystal's structure and ground state.", "Tb is calculated as trivalent, with its 4f electrons held in the core, so their moment and levels are left out. Its PAW file is pslibrary's, regenerated with an added f projector that was set by agreement with VASP.", "The ground state's values with spin–orbit coupling are our DFT code's without it, plus the changes that VASP finds in r²SCAN, since our DFT code can't add it with our PAW files that hold 4f electrons in the core."], "structure": {"cell": {"a": 9.138, "c": 6.748}, "sites": [["Tb", "4d", "1/3", "2/3", 0], ["Tb", "6g", 0.2372, 0, 0.25], ["Ni", "2b", 0, 0, 0], ["Pb", "6g", 0.6, 0, 0.25]], "relaxed_in": "r²SCAN", "starting_structure": "a calculated one from the Materials Project"}, "values": {"mean_charges_e": {"Tb": 1.39, "Ni": -1.5, "Pb": -1.82}, "charges_of_unlike_sites_e": {"Tb1": 1.32, "Tb2": 1.44}, "mean_basin_volumes_Å3": {"Tb": 20.0, "Ni": 23.2, "Pb": 40.3}}, "ground_state": {"method": "r²SCAN", "program": "our DFT code", "energy_above_hull_meV_per_atom": 18, "magnetic_order_without_4f_moments": "none"}, "run_times": {"this_property": ["Our DFT code, r²SCAN single point with Bader charges (18 atoms, 288 k-points): 29 s on 16 vCPUs (AMD EPYC)."]}}